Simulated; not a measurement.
{"material": "FeAl with Co on 2 of 10 Fe sites and Pb on 2 of 10 Al sites", "family": "alloyed compounds of solder joints and wire bonds", "design": {"compound": "FeAl", "pad_additive": "Co", "pad_percent": 20, "solder_additive": "Pb", "solder_percent": 20}, "method": "r²SCAN with PAW at 550 eV and 0.25 eV of Methfessel–Paxton smearing, on a k-mesh that stands for a block about 54 Å wide (80 Å for cells of up to eight atoms). The cell and atoms are relaxed within their starting symmetry, from a measured structure or a listed one that a learned potential may have relaxed. Additives sit where the learned potential PET-MAD, by relaxing candidates, finds them lowest. The elements and rivals were relaxed beforehand in the same way. Where a crystal has no moments and its bands overlap by under 0.4 eV, its gap is given too, in r²SCAN and HSE06, without spin–orbit coupling.", "check_against_measurements": {"summary": "For plain compounds the change of volume passed its check against diffraction, where differences between two missed by 1.6 percentage points (root mean square, 106 crystals), or 2.1 for those of Fe and Co (19). So did an additive's effect on it in alloys without Fe or Co, missing by 0.8 in 10 series. The heat was compared with calorimetry on 52 crystals, and on 11 additions, whose effects it missed by 3.7 kJ for each mole of atoms, against a bar of 2.5, and the energy above rivals is unchecked.", "properties": {"change of volume": {"bar": "missed, with an error in an additive's effect of 1.01 percentage points in alloys with Fe or Co, the only ones that missed, against a bar of 1 and 1.7 for predicting no change", "least_change_taken_as_resolved": "2.2 percentage points"}, "heat of reaction": {"bar": "missed, with an error in a change of 11 kJ for each mole of atoms, against a bar of 8 and 27 for predicting no change", "least_change_taken_as_resolved": "11.1 kJ/mol of atoms"}}}, "no_result": "The electrons did not reach self-consistency.", "run_times": ["search of arrangements with the learned potential PET-MAD (20 atoms): 45 s on 16 vCPUs (AMD EPYC).", "a step, with no result: 925 s on 16 vCPUs (AMD EPYC)."]}